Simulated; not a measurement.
{"series": "Core levels after a step on several surfaces: SiH₂(NHtBu)₂ binds at X–H and loses NHtBu as tBuNH₂", "what_changes": "the surface", "about": "These values are gathered from the members' own records, and the series may have further members that aren't given here. A pair of members is compared in the methods that have both. The methods disagree on it if two put it in opposite orders, each by more than any stated margin, and it's otherwise too close to tell if one is within that margin. Signs are counted likewise. A percentage is null where the mean size is within the margin. Agreement between methods doesn't show that they're right.", "quantities": [{"quantity": "Si 2p3/2 binding energy from the clean face's vacuum level, in eV", "methods_and_checks": ["Plane-wave PAW DFT in VASP 6.6.1, as the difference of total energies with and without a core hole, corrected on a surface for the hole's periodic images. Each functional takes the same structure, which r²SCAN+rVV10 in our DFT code relaxed, mostly from a learned potential's proposal. Each element's binding energies are tied to one measured line, so the functionals' agreement on their size shows little, and it's their changes between members that test them. The runs have a frozen core, and on our test molecules r²SCAN's 2p shifts of Al, Si, P and S were on average 6 to 7% larger than all-electron PySCF's, by up to 0.6 eV, and some metals' were off by as large a share or more. A small shift whose initial- and final-state parts nearly cancel can be off by a larger one. A member with unlike atoms of an element gives the sort that its note names. Unless the quantity names an element, that atom can be of another element from one member to the next, as the one that binds comes first. Outside metals each face has its own zero, its vacuum level, so a change of binding energy between faces includes that of their potentials, and spectra wouldn't show it as it stands. Members can differ in their site and coverage, and their own records have the known errors."], "members": [{"member": "amorphous SiO₂ with 4.1 OH per nm²", "note": "2p3/2 of Si in C4H12NSi, bonded to 2 H and N, and to O of the surface; its sort is unchecked against measurements", "r²SCAN": 107.46, "HSE06": 107.49, "PBEsol": 107.34}, {"member": "hydroxylated α-Al₂O₃(0001), with 15.3 bridging OH per nm²", "note": "2p3/2 of Si in C4H12NSi, bonded to 2 H and N, and to O of the surface; its sort is unchecked against measurements", "r²SCAN": 105.57, "HSE06": 105.59, "PBEsol": 105.47}, {"member": "α-cristobalite SiO₂(101) with 4.9 single silanols per nm²", "note": "2p3/2 of Si in C4H12NSi, bonded to 2 H and N, and to O of the surface; its sort is unchecked against measurements", "r²SCAN": 107.4, "HSE06": 107.43, "PBEsol": 107.28}, {"member": "β-Si₃N₄(0001) with 6.0 NH₂ and 6.0 NH per nm²", "note": "2p3/2 of Si in C4H12NSi, bonded to 2 H and N, and to N of the surface; its sort is unchecked against measurements", "r²SCAN": 105.12, "HSE06": 105.15, "PBEsol": 105.03}], "agreement": {"margin": 0.1, "all methods": {"on_each_member's_sign": {"agree": 4, "disagree": 0}, "on_each_pair's_order": {"agree": 5, "disagree": 0, "too_close_to_tell": 1}}, "HSE06 against r²SCAN": {"on_each_member's_sign": {"agree": 4, "disagree": 0}, "on_each_pair's_order": {"agree": 5, "disagree": 0, "too_close_to_tell": 1}, "mean_difference": 0.0275, "mean_absolute_difference_as_percent_of_the_mean_size": 0.0, "mean_absolute_difference_in_changes_between_members_as_percent_of_their_mean_size": 0.3}, "PBEsol against r²SCAN": {"on_each_member's_sign": {"agree": 4, "disagree": 0}, "on_each_pair's_order": {"agree": 5, "disagree": 0, "too_close_to_tell": 1}, "mean_difference": -0.107, "mean_absolute_difference_as_percent_of_the_mean_size": 0.1, "mean_absolute_difference_in_changes_between_members_as_percent_of_their_mean_size": 1.2}}}, {"quantity": "N 1s binding energy from the clean face's vacuum level, in eV", "methods_and_checks": ["Plane-wave PAW DFT in VASP 6.6.1, as the difference of total energies with and without a core hole, corrected on a surface for the hole's periodic images. Each functional takes the same structure, which r²SCAN+rVV10 in our DFT code relaxed, mostly from a learned potential's proposal. Each element's binding energies are tied to one measured line, so the functionals' agreement on their size shows little, and it's their changes between members that test them. The runs have a frozen core, and on our test molecules r²SCAN's 2p shifts of Al, Si, P and S were on average 6 to 7% larger than all-electron PySCF's, by up to 0.6 eV, and some metals' were off by as large a share or more. A small shift whose initial- and final-state parts nearly cancel can be off by a larger one. A member with unlike atoms of an element gives the sort that its note names. Unless the quantity names an element, that atom can be of another element from one member to the next, as the one that binds comes first. Outside metals each face has its own zero, its vacuum level, so a change of binding energy between faces includes that of their potentials, and spectra wouldn't show it as it stands. Members can differ in their site and coverage, and their own records have the known errors."], "members": [{"member": "amorphous SiO₂ with 4.1 OH per nm²", "note": "1s of N in C4H12NSi, bonded to H, C and Si; its sort is unchecked against measurements", "r²SCAN": 404.27, "HSE06": 404.29, "PBEsol": 404.34}, {"member": "hydroxylated α-Al₂O₃(0001), with 15.3 bridging OH per nm²", "note": "1s of N in C4H12NSi, bonded to H, C and Si; its sort is unchecked against measurements", "r²SCAN": 402.68, "HSE06": 402.69, "PBEsol": 402.78}, {"member": "α-cristobalite SiO₂(101) with 4.9 single silanols per nm²", "note": "1s of N in C4H12NSi, bonded to H, C and Si; its sort is unchecked against measurements", "r²SCAN": 404.04, "HSE06": 404.08, "PBEsol": 404.14}, {"member": "β-Si₃N₄(0001) with 6.0 NH₂ and 6.0 NH per nm²", "note": "1s of N in C4H12NSi, bonded to H, C and Si; its sort is unchecked against measurements", "r²SCAN": 402.43, "HSE06": 402.43, "PBEsol": 402.49}], "agreement": {"margin": 0.1, "all methods": {"on_each_member's_sign": {"agree": 4, "disagree": 0}, "on_each_pair's_order": {"agree": 6, "disagree": 0}}, "HSE06 against r²SCAN": {"on_each_member's_sign": {"agree": 4, "disagree": 0}, "on_each_pair's_order": {"agree": 6, "disagree": 0}, "mean_difference": 0.0175, "mean_absolute_difference_as_percent_of_the_mean_size": 0.0, "mean_absolute_difference_in_changes_between_members_as_percent_of_their_mean_size": 1.9}, "PBEsol against r²SCAN": {"on_each_member's_sign": {"agree": 4, "disagree": 0}, "on_each_pair's_order": {"agree": 6, "disagree": 0}, "mean_difference": 0.0825, "mean_absolute_difference_as_percent_of_the_mean_size": 0.0, "mean_absolute_difference_in_changes_between_members_as_percent_of_their_mean_size": 2.2}}}, {"quantity": "C 1s binding energy from the clean face's vacuum level, in eV", "methods_and_checks": ["Plane-wave PAW DFT in VASP 6.6.1, as the difference of total energies with and without a core hole, corrected on a surface for the hole's periodic images. Each functional takes the same structure, which r²SCAN+rVV10 in our DFT code relaxed, mostly from a learned potential's proposal. Each element's binding energies are tied to one measured line, so the functionals' agreement on their size shows little, and it's their changes between members that test them. The runs have a frozen core, and on our test molecules r²SCAN's 2p shifts of Al, Si, P and S were on average 6 to 7% larger than all-electron PySCF's, by up to 0.6 eV, and some metals' were off by as large a share or more. A small shift whose initial- and final-state parts nearly cancel can be off by a larger one. A member with unlike atoms of an element gives the sort that its note names. Unless the quantity names an element, that atom can be of another element from one member to the next, as the one that binds comes first. Outside metals each face has its own zero, its vacuum level, so a change of binding energy between faces includes that of their potentials, and spectra wouldn't show it as it stands. Members can differ in their site and coverage, and their own records have the known errors."], "members": [{"member": "amorphous SiO₂ with 4.1 OH per nm²", "note": "1s of C in C4H12NSi, bonded to N and 3 C; its sort is unchecked against measurements", "r²SCAN": 291.58, "HSE06": 291.65, "PBEsol": 291.65}, {"member": "hydroxylated α-Al₂O₃(0001), with 15.3 bridging OH per nm²", "note": "1s of C in C4H12NSi, bonded to N and 3 C; its sort is unchecked against measurements", "r²SCAN": 290.69, "HSE06": 290.75, "PBEsol": 290.76}, {"member": "α-cristobalite SiO₂(101) with 4.9 single silanols per nm²", "note": "1s of C in C4H12NSi, bonded to N and 3 C; its sort is unchecked against measurements", "r²SCAN": 291.67, "HSE06": 291.75, "PBEsol": 291.75}, {"member": "β-Si₃N₄(0001) with 6.0 NH₂ and 6.0 NH per nm²", "note": "1s of C in C4H12NSi, bonded to N and 3 C; its sort is unchecked against measurements", "r²SCAN": 290.51, "HSE06": 290.57, "PBEsol": 290.59}], "agreement": {"margin": 0.1, "all methods": {"on_each_member's_sign": {"agree": 4, "disagree": 0}, "on_each_pair's_order": {"agree": 5, "disagree": 0, "too_close_to_tell": 1}}, "HSE06 against r²SCAN": {"on_each_member's_sign": {"agree": 4, "disagree": 0}, "on_each_pair's_order": {"agree": 5, "disagree": 0, "too_close_to_tell": 1}, "mean_difference": 0.0675, "mean_absolute_difference_as_percent_of_the_mean_size": 0.0, "mean_absolute_difference_in_changes_between_members_as_percent_of_their_mean_size": 1.6}, "PBEsol against r²SCAN": {"on_each_member's_sign": {"agree": 4, "disagree": 0}, "on_each_pair's_order": {"agree": 5, "disagree": 0, "too_close_to_tell": 1}, "mean_difference": 0.075, "mean_absolute_difference_as_percent_of_the_mean_size": 0.0, "mean_absolute_difference_in_changes_between_members_as_percent_of_their_mean_size": 0.9}}}, {"quantity": "shift from the substrate's own line, of a surface atom that the species has changed, in eV", "methods_and_checks": ["Plane-wave PAW DFT in VASP 6.6.1, as the difference of total energies with and without a core hole, corrected on a surface for the hole's periodic images. Each functional takes the same structure, which r²SCAN+rVV10 in our DFT code relaxed, mostly from a learned potential's proposal. Each element's binding energies are tied to one measured line, so the functionals' agreement on their size shows little, and it's their changes between members that test them. The runs have a frozen core, and on our test molecules r²SCAN's 2p shifts of Al, Si, P and S were on average 6 to 7% larger than all-electron PySCF's, by up to 0.6 eV, and some metals' were off by as large a share or more. A small shift whose initial- and final-state parts nearly cancel can be off by a larger one. A member with unlike atoms of an element gives the sort that its note names. Unless the quantity names an element, that atom can be of another element from one member to the next, as the one that binds comes first. Outside metals each face has its own zero, its vacuum level, so a change of binding energy between faces includes that of their potentials, and spectra wouldn't show it as it stands. Members can differ in their site and coverage, and their own records have the known errors."], "members": [{"member": "amorphous SiO₂ with 4.1 OH per nm²", "note": "1s of surface O bonded to Si, and to Si of the species; its sort is unchecked against measurements", "r²SCAN": -0.17, "HSE06": -0.17, "PBEsol": -0.13}, {"member": "hydroxylated α-Al₂O₃(0001), with 15.3 bridging OH per nm²", "note": "1s of surface O bonded to 2 Al, and to Si of the species; its sort is unchecked against measurements", "r²SCAN": 0.93, "HSE06": 0.92, "PBEsol": 0.89}, {"member": "α-cristobalite SiO₂(101) with 4.9 single silanols per nm²", "note": "1s of surface O bonded to Si, and to Si of the species; its sort is unchecked against measurements", "r²SCAN": -0.06, "HSE06": -0.1, "PBEsol": -0.05}, {"member": "β-Si₃N₄(0001) with 6.0 NH₂ and 6.0 NH per nm²", "note": "1s of surface N bonded to H and Si, and to Si of the species; its sort is unchecked against measurements", "r²SCAN": 0.96, "HSE06": 0.97, "PBEsol": 0.91}], "agreement": {"margin": 0.1, "all methods": {"on_each_member's_sign": {"agree": 3, "disagree": 0, "too_close_to_tell": 1}, "on_each_pair's_order": {"agree": 4, "disagree": 0, "too_close_to_tell": 2}}, "HSE06 against r²SCAN": {"on_each_member's_sign": {"agree": 3, "disagree": 0, "too_close_to_tell": 1}, "on_each_pair's_order": {"agree": 4, "disagree": 0, "too_close_to_tell": 2}, "mean_difference": -0.01, "mean_absolute_difference_as_percent_of_the_mean_size": 2.8, "mean_absolute_difference_in_changes_between_members_as_percent_of_their_mean_size": 3.7}, "PBEsol against r²SCAN": {"on_each_member's_sign": {"agree": 3, "disagree": 0, "too_close_to_tell": 1}, "on_each_pair's_order": {"agree": 4, "disagree": 0, "too_close_to_tell": 2}, "mean_difference": -0.01, "mean_absolute_difference_as_percent_of_the_mean_size": 6.6, "mean_absolute_difference_in_changes_between_members_as_percent_of_their_mean_size": 7.3}}}]}